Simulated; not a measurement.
{"formula": "Ba2YNbO6", "space_group": "C2/m", "property": "relaxed structure and formation energy", "method": {"name": "r²SCAN", "program": "dft", "known_error": "On oxides and halides in our tests, it missed measured formation enthalpies by 0.07 eV per atom and volumes by 1% on average. Its competing phases and elements may have used any of our builds. Put on one zero, their energies agreed within 0.13 meV per atom in nine of ten, but about one magnetic run in fifty ended in another state."}, "notes": ["A learned potential took the relaxation's first steps, and DFT finished it. No distortion of lower symmetry was looked for, except any that an order of spins or orbitals brings, so the crystal may be unstable against one.", "The hull is built from a list of measured and predicted phases of these elements, in the same method. Most of those were relaxed by a learned potential and then loosely by DFT, which in a few left the potential's cell as it was.", "In our tests the cohesive energies of 22 transition metals missed by 0.4 eV per atom on average, and a compound carries its elements' errors in proportion.", "A label such as O1 counts that element's sites, in the structure's order.", "The formation energy is relative to bcc Ba, hcp Y (ferromagnetic in r²SCAN, unlike the real metal; the moments lower that metal by about 40 meV per Y atom), bcc Nb and O₂ molecules.", "In a wide-gap oxide of Ti, V, Nb, Ta, Mo or W, the gap in r²SCAN is typically 0 to 15% below the measured edge of absorption, by our tests."], "structure": {"cell": {"a": 10.343, "b": 5.973, "c": 5.992, "beta": 125.34}, "sites": [["Ba", "4i", 0.2497, 0, 0.7487], ["Y", "2a", 0, 0, 0], ["Nb", "2d", 0, 0.5, 0.5], ["O", "4i", 0.2646, 0, 0.2274], ["O", "8j", 0.0191, 0.2639, 0.2841]], "relaxed_in": "r²SCAN", "before_relaxation": {"source": "a calculated one from the Alexandria database", "space_group": "C2/m", "cell": {"a": 10.463, "b": 6.043, "c": 6.065, "beta": 125.34}, "sites": [["Ba", "4i", 0.2496, 0, 0.748], ["Y", "2a", 0, 0, 0], ["Nb", "2d", 0, 0.5, 0.5], ["O", "4i", 0.2639, 0, 0.2227], ["O", "8j", 0.0214, 0.263, 0.2858]]}}, "values": {"formation_energy_eV_per_atom": -3.396, "energy_above_hull_meV_per_atom": 0, "cohesive_energy_eV_per_atom": 6.56, "band_gap_eV": 3.61, "gap_is_direct": true, "least_direct_gap_eV": 3.61, "density_g_per_cm3": 6.08, "volume_Å3_per_atom": 15.1, "magnetic_order": "none", "dimensions_of_bonding": 3, "is_polar": false, "nearest_neighbours_Å": {"Nb–O": 2.0, "Y–O": 2.24, "Ba–O": 2.78}, "neighbours": {"Ba": "12 O at 2.78 to 3.21 Å [BaO₁₂ cuboctahedron]", "Y": "6 O at 2.24 Å [YO₆ octahedron]", "Nb": "6 O at 2.00 Å [NbO₆ octahedron]", "O1": "1 Nb at 2.00 Å, 1 Y at 2.24 Å and 4 Ba (1 at 2.78, 2 at 3.00 and 1 at 3.21 Å)", "O2": "1 Nb at 2.00 Å, 1 Y at 2.24 Å and 4 Ba at 2.87 to 3.11 Å"}, "shortest_distances_of_other_pairs_Å": {"Ba–Nb": 3.65, "Ba–Y": 3.66}, "lowest_mixture_of_other_formulas": [{"formula": "Ba4Nb2O9", "space_group": "P6_3/m", "share_of_atoms": 0.75, "formation_energy_eV_per_atom": -3.145, "structure_is_from": "the Materials Project"}, {"formula": "Y2O3", "space_group": "Ia-3", "share_of_atoms": 0.25, "formation_energy_eV_per_atom": -3.871, "structure_is_from": "the Materials Project"}], "energy_above_that_mixture_meV_per_atom": -69}, "measured": ["Measured at an unlisted temperature, in space group Fm-3m: a = 8.432 Å (Fu and IJdo, Journal of Solid State Chemistry 179, 1022, 2006; COD 1528502). The relaxed volume is 0.7% larger. The relaxed crystal is less symmetric than the measured one: its cell's shape differs by strains of up to 0.3%, and its atoms are displaced by up to 0.22 Å.", "The measured isotropic Young's modulus is 217 ± 15 GPa, by nanoindentation, on a polycrystal, for the crystal whose published structure has space group Fm-3m (Solodovnikov et al., Ceramics International, 2026).", "The measured heat capacity is 20.49 J/(K·mol of atoms), at 300 K, by differential scanning calorimetry, for the crystal whose published structure has space group Fm-3m (Solodovnikov et al., Ceramics International, 2026).", "The measured linear thermal expansion is 7.6 × 10⁻⁶/K, at 273 K, by x-ray diffraction, on a powder, for the crystal whose published structure has space group Fm-3m (Solodovnikov et al., Ceramics International, 2026).", "The measured highest Raman-active phonon that isn't an LO mode is about 806 cm⁻¹, by Raman scattering, on a polycrystal, for the crystal whose published structure has space group Fm-3m (Solodovnikov et al., Ceramics International, 2026).", "Measured on Ba2YNbO6 (Fm-3m): band gap 3.8 eV (powder, diffuse reflectance).", "Measured on YBa2NbO6 (Fm-3m): density 6.11 g/cm³.", "Measured on Ba2YNbO6 (Fm-3m): volume 14.99 Å³/atom (diffraction)."], "notes_on_the_results": {"notes": ["Through its 12 O, Ba shares faces with 6 Ba, 4 Y and 4 Nb, and corners with 12 Ba. Through its 6 O, Y shares faces with 8 Ba, and corners with 6 Nb. Through its 6 O, Nb shares faces with 8 Ba, and corners with 6 Y.", "Another structure of this formula, one built by analogy with a form of Ba₂TbNbO₆, in space group I4/m, is level with the crystal, and has nearly the same volume.", "Another structure of this formula, a measured one (COD 1528502) in space group Fm-3m, lies 2 meV per atom above the crystal, which counts as a tie, and has nearly the same volume.", "The relaxed crystal is itself among the listed phases, one built by analogy with a form of Ba₂NdNbO₆.", "No moments survive from a start with parallel spins.", "The band gap is direct, at the zone-boundary point k = (1, 0, 0). The valence bands are as high at the zone-boundary point k = (0.5, 0.5, −0.5), to within 0.01 eV. Here k is in the reciprocal axes of the conventional cell."]}, "run_times": {"relaxation_and_ground_state": ["The learned potential PET-MAD, first guess at the structure, which DFT may not use (10 atoms): 15 s on 4 vCPUs (AMD EPYC).", "r²SCAN single point, 2 runs (10 atoms): 10 s (4×4×4 k-mesh, spin-polarised) and 13 s (294 k-points) on 4 vCPUs (AMD EPYC).", "r²SCAN relaxation (10 atoms, 4×4×4 k-mesh, 5 steps): 14 s on 4 vCPUs (AMD EPYC).", "r²SCAN single point with band energies, 2 runs (10 atoms, 4×4×4 k-mesh): 13 s (bands at 51 k-points) and 20 s (bands at 136 k-points) on 4 vCPUs (AMD EPYC).", "Together these used 5.7 vCPU-minutes."]}}